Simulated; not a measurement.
{"formula": "TmAgSe2", "space_group": "P2_12_12_1", "property": "point defect", "of": {"defect": "interstitial H"}, "method": {"name": "HSE06 supercell at one k-point, with the atoms held where r²SCAN left them after a search in PBEsol, and corrected for its size", "program": "VASP 6.6.1, with our DFT code for the band gap and the permittivities, and pydefect 0.10.1 for the correction", "known_error": "Hydrogen's levels were 0.09 eV from measured ones on average in eight semiconductors."}, "notes": ["Charges from +1 to −1 were calculated, in a supercell of 64 atoms whose images lie 10.8 Å apart. There, at one mean-value k-point, away from Γ, VASP relaxed 13 defect structures with PBEsol, and then, with r²SCAN, the best at each charge that the defect held. A relaxation stops, often at its first step in the second functional, once it is predicted to gain under 4 meV more in the first or 8 meV in the second, and that gain is counted. One that runs out of steps may have up to 50 meV left. The size correction (after Kumagai and Oba) uses a static permittivity of 14.7 to 17.6 by axis.", "Only its likeliest places were calculated, so a lower one may have been missed. Only the nearest neighbours are listed, so longer bonds may be left out.", "The remaining notes are on the crystal's structure and ground state.", "Tm is calculated as trivalent, with its 4f electrons held in the core, so their moment and levels are left out. Its PAW file is pslibrary's, regenerated with an added f projector that was set by agreement with VASP.", "Tm's empty 4f level may really lie below the conduction band, and narrow the gap.", "r²SCAN puts Cu's and Ag's filled d levels too high, so such a compound's gap is typically 0.6 to 1.1 eV too narrow, and can close."], "values": {"host_band_gap_eV": 2.05, "stable_charges": [1, -1], "transition_levels": [{"charges": "+1/-1", "above_valence_band_eV": 1.14, "below_conduction_band_eV": 0.91}]}, "structure": {"cell": {"a": 4.169, "b": 6.803, "c": 13.614}, "sites": [["Ag", "4a", 0.0122, 0.208, 0.3761], ["Tm", "4a", 0.2275, 0.7098, 0.3715], ["Se", "4a", 0.2271, 0.585, 0.7258], ["Se", "4a", 0.2324, 0.9846, 0.5276]], "relaxed_in": "r²SCAN", "starting_structure": "a calculated one from the Materials Project"}, "ground_state": {"method": "r²SCAN", "program": "our DFT code", "energy_above_hull_meV_per_atom": 5, "magnetic_order_without_4f_moments": "none"}, "notes_on_the_results": {"notes": ["VASP then ran HSE06 on two of the defect's structures and on the perfect cell, with the atoms held. Those are the states that were stable in r²SCAN or might become so, and the hybrid hasn't tested any other charge. The valence-band top is the perfect cell's highest level, moved by r²SCAN's step from its k-point to the true top, and the gap of 2.1 eV is HSE06's by our DFT code. The 4f electrons of Tm are held in the core, so any band edge, level or trapping that they would bring is left out.", "As the Fermi level rises through the gap, the defect's charge goes from +1 to −1. (+1/−1) lies 1.14 eV above the valence-band top and 0.91 eV below the conduction-band bottom. It takes more than one electron at once (negative U), and there the charge 0 lies 0.87 eV higher by a hydrogen-like estimate.", "Counting from the valence-band top, the study from r²SCAN's energies, in the same gap, has (+1/−1) at 1.10 eV.", "At a charge of +1, it has 1 Se at 1.47 Å, and 2 Ag atoms have moved 1.2 to 1.4 Å away from it. At a charge of −1, it has 3 Tm at 2.13 to 2.22 Å and 1 Se at 2.55 Å.", "The remaining notes are on the crystal's structure and ground state.", "The crystal lies 5 meV per atom above another structure of this formula, one built by analogy with a form of TmAgTe₂, in space group P-42_1m."]}, "run_times": {"this_property": ["Our DFT code, r²SCAN single point (16 atoms, 24 k-points): 23 s on 4 vCPUs (AMD EPYC).", "Our DFT code, HSE06 single point with band energies (16 atoms, 24 k-points, bands at 2 k-points): 3.6 min on 16 vCPUs (AMD EPYC).", "Our DFT code, r²SCAN single point with band energies (16 atoms, 64 k-points, bands at 4 k-points): 29 s on 4 vCPUs (AMD EPYC).", "Our DFT code, r²SCAN DFPT Γ-point phonons, permittivity and Born charges with their ground state (16 atoms, 48 k-points, 960-point k-mesh for the field's response in a reduced basis): 4.7 min on one H100 GPU.", "pydefect, finite-size charge corrections, 15 runs: 2 to 3 s each on 4 vCPUs (AMD EPYC), summing to 33 s.", "Its runs, timed or not, include those on the perfect crystal, and the semilocal search for the defect's structures."]}}